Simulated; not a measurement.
{"formula": "In0.896Ga0.104Se", "space_group": "P6_3/mmc", "property": "random alloy", "of": {"alloy": "In1-xGaxSe", "x": 0.104}, "method": {"name": "r²SCAN+rVV10 on a special quasirandom cell of 96 atoms, at 0 K and without the entropy of mixing; the gap is HSE06's without spin–orbit coupling, self-consistent on one k-point, plus what a dense mesh adds in the end members, and with degenerate band edges averaged", "program": "The DFT code, and icet 4.0 for the arrangement", "known_error": "In our tests on 150 semiconductors to which it gave 1 to 4 eV, HSE06 missed the measured gap by 0.3 eV on average, and was up to about 1 eV too narrow in ionic ones; in 15 alloys, mostly of tetrahedral semiconductors, its bowing was 0.2 eV off on average."}, "notes": ["The gap with spin–orbit coupling is HSE06's, less the 0.02 eV that the coupling takes from the end members' gaps in r²SCAN+rVV10, in proportion.", "The distances are means over each shared site's 4 nearest atoms.", "The formation energy is relative to fcc In, α-Ga and trigonal Se.", "Our list of phases has no other structure of this formula, so none was compared."], "structure": {"cell": {"a": 3.987, "c": 16.874}, "sites": [[{"In": 0.896, "Ga": 0.104}, "4f", "1/3", "2/3", 0.1685], ["Se", "4f", "1/3", "2/3", 0.594]], "relaxed_in": "r²SCAN+rVV10", "starting_structure": "one between the relaxed InSe and GaSe, both begun in the structure of InSe, which is a calculated one from the Materials Project"}, "values": {"band_gap_eV": 1.26, "band_gap_with_spin_orbit_eV": 1.24, "gap_type": "direct", "valence_top_at": "Γ", "conduction_bottom_at": "Γ", "bowing_at_this_x_eV": 0.18, "end_members_gaps_in_this_structure_eV": {"InSe": 1.2, "GaSe": 1.88}, "mixing_energy_meV_per_atom": 4.5, "interaction_parameter_eV_per_shared_site": 0.096, "formation_energy_eV_per_atom": -0.652, "density_g_per_cm3": 5.41, "volume_Å3_per_atom": 29.04, "volume_above_vegards_law_percent": 0.1, "mean_nearest_neighbour_distances_Å": {"In–In": 2.78, "In–Ga": 2.63, "In–Se": 2.64, "Ga–Se": 2.47}}, "ground_state": {"method": "r²SCAN+rVV10", "program": "dft", "energy_above_hull_meV_per_atom": 4}, "notes_on_the_results": {"notes": ["The structure is the supercell's average, in InSe's symmetry, and the atoms lie up to 0.22 Å from its sites. A learned potential took the relaxation's first steps, and DFT finished it."]}, "run_times": {"this_property": ["r²SCAN+rVV10 single point, 5 runs (8 atoms): from 8 s (72 k-points, spin-polarised) to 13 s (96 k-points) on 4 vCPUs, summing to 48 s.", "r²SCAN+rVV10 relaxation, 5 runs (8 atoms): from 10 s (72 k-points, 3 steps) to 24 s (243 k-points, 4 steps) on 4 vCPUs, summing to 79 s.", "r²SCAN+rVV10 relaxation, 2 runs: 9 s (8 atoms, 300 k-points, 5 steps) and 3.6 min (96 atoms, 2×2×2 k-mesh, 6 steps) on 16 vCPUs (AMD EPYC).", "r²SCAN+rVV10 single point with band energies, 6 runs (8 atoms): from 5 s (12 k-points, bands at 3 k-points) to 11 s (72 k-points, bands at 56 k-points) on 4 vCPUs, summing to 46 s.", "r²SCAN+rVV10 single point with band energies (96 atoms, 1 k-point, bands at 1 k-point): 35 s on 16 vCPUs (AMD EPYC).", "The learned potential PET-MAD, first guess at the structure, which DFT may not use (8 atoms): 13 s on 4 vCPUs (AMD EPYC).", "The learned potential PET-MAD, relaxations of the shaken end members, with the choice of their supercell (96 atoms): 41 s on 4 vCPUs (AMD EPYC).", "HSE06 single point with band energies, 4 runs (8 atoms, bands at 3 k-points): from 17 s (98 k-points) to 26 s (12 k-points) on 16 vCPUs (AMD EPYC), summing to 82 s.", "icet and the learned potential PET-MAD, search for a special quasirandom structure, and its relaxation to start DFT from (96 atoms): 33 s on 4 vCPUs (AMD EPYC).", "r²SCAN+rVV10+SOC single point with band energies, 2 runs (8 atoms, 12 k-points, bands at 3 k-points): 12 to 14 s each on 4 vCPUs (AMD EPYC).", "HSE06 single point with unfolded bands (96 atoms, 1 k-point, bands at 1 k-point): 29 min on 32 vCPUs (AMD EPYC).", "Together these used 17 vCPU-hours.", "Its runs, timed or not, include those on its pure end members."]}}